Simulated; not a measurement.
{"step": "a step that breaks As101–As104, Al234–N243 and N243–H246 and forms As98–N243, As102–H246 and Al134–N243, which the search gave in place of As• + NH₃ → As–NH₂ + H", "site": "a dangling bond on As, backed by two Ga", "place": "0.7 Å into the GaAs from interface 1, the upper As-terminated (001) face of GaAs under Al₂O₃", "stack": "Al₂O₃ on As-terminated GaAs(001)", "model": "The clean cell has 242 atoms and is 11.3 × 11.3 Å in the plane. It repeats 19 Å of GaAs and 12 Å of amorphous Al₂O₃, with no vacuum. The cell is a periodic stack of 19 Å of GaAs(001), at its own r²SCAN lattice in the plane, and 12 Å of amorphous Al₂O₃, of about 3.1 g/cm³. The channel's two faces have 12 As–Al and 4 As–H bonds, and 4 As–As between their own atoms. The film has just enough oxygen to close every shell. The learned potentials NEP89 and PET-MAD melted the film and cooled it over about 110 ps, with restraints that kept the faces' chosen bonds, the layers and a small dipole, and kept it from crystallising. It was chosen from several such quenches for a clean gap and a weak field in the channel, in r²SCAN. r²SCAN made and undid 24 defects in it, to let it settle, and relaxed its atoms and its period. A real interface has many local structures, and this is only one model. Its faces' As was allowed to bond to the film's metal but not to O, which sets a large dipole. Eight As atoms there are threefold. In HSE06 the film's bands, and probably its defects' levels with them, lie 1.0 eV lower against the channel than on a cation-terminated (001) face, and the barrier for electrons is 0.4 eV in place of 1.4. Measured barriers are nearer the latter.", "method": "Plane-wave PAW DFT in our DFT code, with waves that fade out about a cutoff of 510 eV and end at 561, the one k-point (¼, ¼, ¼) and 0.01 eV of Gaussian smearing. A model of springs sketched routes for this step, with its possible partners and the sides from which they meet. PET-MAD and another learned potential followed those, and proposed 4 routes. The meta-GGA r²SCAN took a single point at each one's top, and relaxed the ends of each, with all atoms free in a fixed lattice. It ran a climbing-image nudged elastic band of five inner images on 2 of them, and the one with about the lowest top is given, with a preference for the named bonds and for low ends. The screened hybrid HSE06 then relaxed that route's ends and band again. The values in the double range-separated hybrid HISS and the long-range corrected hybrid LC-ωPBE are single points on HSE06's structures. The values in r²SCAN+rVV10 and the GGA RPBE are single points on r²SCAN's structures. The periodic images of each stage's fitted dipole are removed by this study's own model of layered dielectrics. Every functional's start, top and end were solved with a search for lower electronic states. This is one step at one site of one model, and another mechanism can be lower. The energies have no vibrations, tunnelling or temperature.", "known_errors": "Against 10 measured activation energies of H₂'s reaction with dangling bonds and of the H's loss, with zero-point terms, HSE06 was 0.35 eV off on average (16% of their size). That missed our marks, but beat predicting no change between like cases. The others' mean misses were: HISS 0.36 eV (17%), r²SCAN 0.39 eV (18%). At the Si and Ge of a channel, its barriers counted from H₂ in the gas were on average 0.33 eV too low (21%), and its energies to free an H atom 0.48 eV too high (18%). Some of the measured barriers count from H₂ dissolved in the oxide, which could move that first error by 0.1 eV (6%) either way. Those are all in Si, SiGe, SiC or SiO₂, and no other material's, passivant's or step's energy was checked. In 162 cases drawn at random, a wider search from another seed found a top over 0.1 eV lower in r²SCAN for 11, by up to 1.05 eV (65% of its barrier). In 124 cases, VASP's r²SCAN barrier on the same structures differed by 0.01 eV on average (0.9%). A site alone was relaxed once from the clean stack's structure, with no search for lower forms. ", "notes": ["The path was begun for the named step, so a more direct one between these ends can be much lower.", "In HSE06 and r²SCAN the step between the relaxed ends differs from its name, as As101–As104 also breaks, As98–N243 also forms and As101–N243 is parted at both ends.", "In HSE06 and r²SCAN the H that is given off ends bonded to As102, and not as a free atom.", "In HSE06 the path passes a well of at least 0.69 eV, so it is more than one step, and only one of its tops was climbed."], "conventions": "The reaction energy is the end's less the start's. Each is this route's own local minimum, with the reactants or the products side by side, and their lowest form can lie well under it. Atoms keep their numbers in the clean stack, but for added ones and the site's own H, which follow those, and z runs across the layers. Each near atom is given in one periodic image, so a bond may cross the cell's edge. An IAO charge is an atom's charge in our DFT code's intrinsic atomic orbitals.", "bonds_in_HSE06": {"broken": ["As101–As104", "Al234–N243", "N243–H246"], "formed": ["As98–N243", "As102–H246", "Al134–N243"]}, "reverse_barrier_eV": {"HSE06": 1.92, "HISS": 2.09, "LC-ωPBE": 2.14, "r²SCAN": 1.84, "r²SCAN+rVV10": 1.81, "RPBE": 1.6}, "agreement_of_the_functionals": {"spread_of_the_barrier": "0.60 eV, or 22% of HSE06's barrier", "all_give_the_reaction_energy_one_sign": true}, "paths": {"HSE06": {"distance_along_it_angstrom": [0.0, 2.81, 5.26, 7.86, 8.88, 10.61, 12.28], "uncorrected_energy_eV": [0.0, 0.0, 2.66, 1.57, 2.27, 1.55, 0.75], "lengths_angstrom": {"As98–N243": [3.33, 3.33, 3.19, 3.28, 2.87, 3.01, 1.98], "As101–As104": [2.47, 2.47, 3.09, 3.06, 3.13, 3.11, 2.96], "As101–N243": [3.01, 3.02, 1.98, 2.0, 1.93, 2.09, 3.29], "As102–H246": [3.9, 2.59, 1.75, 1.53, 1.53, 1.52, 1.52], "Al134–N243": [3.31, 3.31, 3.69, 3.16, 3.42, 2.22, 1.99], "Al234–N243": [2.02, 2.02, 3.11, 2.35, 3.44, 3.33, 3.74], "N243–H246": [1.02, 1.02, 1.67, 3.97, 3.96, 4.71, 5.3]}}, "r²SCAN": {"distance_along_it_angstrom": [0.0, 2.84, 5.18, 7.06, 8.34, 10.14, 11.51], "uncorrected_energy_eV": [0.0, 0.01, 2.57, 1.54, 1.72, 1.37, 0.74], "lengths_angstrom": {"As98–N243": [3.31, 3.31, 3.18, 3.3, 3.22, 2.94, 1.99], "As101–As104": [2.49, 2.49, 3.09, 3.0, 3.07, 2.78, 3.0], "As101–N243": [3.02, 3.04, 2.0, 2.09, 1.99, 2.57, 3.28], "As102–H246": [3.89, 2.6, 1.75, 1.56, 1.52, 1.52, 1.52], "Al134–N243": [3.3, 3.34, 3.68, 3.19, 2.97, 1.96, 1.99], "Al234–N243": [2.02, 2.03, 3.09, 2.14, 2.61, 3.38, 3.74], "N243–H246": [1.02, 1.02, 1.69, 3.09, 4.17, 5.0, 5.29]}}}, "hydrogen's_vibrations_in_r²SCAN": {"moving_atoms_with_all_others_held": ["H246"], "harmonic_modes_per_cm": {"start": [1011, 1186, 3257], "top": ["678i", 895, 965], "end": [443, 534, 2130]}, "zero_point_energy_to_add_eV": {"barrier": {"H": -0.223, "D": -0.158}, "reverse_barrier": {"H": -0.077, "D": -0.055}, "reaction_energy": {"H": -0.146, "D": -0.103}}}, "electrons_in_HSE06": {"gap of GaAs, eV": 1.25, "start": {"iao_charges": {"N243": -0.7, "H244": 0.31, "H245": 0.3, "H246": 0.3, "As101": -0.17}, "hirshfeld_spins": {"As98": 0.68}, "localised orbitals over the valence edge of GaAs": [{"eV": 0.69, "spin": "down", "filling": 0.0, "largest_shares": {"As98": 0.51}}]}, "top": {"iao_charges": {"N243": -0.77, "H244": 0.27, "H245": 0.28, "H246": 0.14, "As101": 0.16}, "hirshfeld_spins": {"As98": 0.68}, "localised orbitals over the valence edge of GaAs": [{"eV": 0.87, "spin": "down", "filling": 0.0, "largest_shares": {"As98": 0.51}}]}, "end": {"iao_charges": {"N243": -0.72, "H244": 0.28, "H245": 0.28, "H246": 0.05, "As101": -0.25}, "hirshfeld_spins": {"As101": 0.34, "As104": 0.26}, "localised orbitals over the valence edge of GaAs": [{"eV": 0.51, "spin": "up", "filling": 1.0, "largest_shares": {"As101": 0.25, "As104": 0.25, "H245": 0.09}}, {"eV": 1.5, "spin": "down", "filling": 0.0, "largest_shares": {"As101": 0.2, "As104": 0.17, "H245": 0.09, "As98": 0.04}}]}}, "ends_in_HSE06": {"start": [{"atom": "N243", "bonds_angstrom": {"H244": 1.015, "H245": 1.02, "H246": 1.021, "Al234": 2.016}, "bond_angles_degrees": [104.6, 106.4, 107.8, 108.4, 111.0, 118.2]}, {"atom": "H244", "bonds_angstrom": {"N243": 1.015}}, {"atom": "H245", "bonds_angstrom": {"N243": 1.02}}, {"atom": "H246", "bonds_angstrom": {"N243": 1.021}}, {"atom": "As101", "bonds_angstrom": {"As104": 2.474, "Ga93": 2.525, "Ga94": 2.602}, "bond_angles_degrees": [99.5, 101.8, 108.8]}], "end": [{"atom": "N243", "bonds_angstrom": {"H244": 1.019, "H245": 1.027, "As98": 1.979, "Al134": 1.99}, "bond_angles_degrees": [102.4, 104.5, 109.0, 109.5, 110.1, 119.9]}, {"atom": "H244", "bonds_angstrom": {"N243": 1.019}}, {"atom": "H245", "bonds_angstrom": {"N243": 1.027}}, {"atom": "H246", "bonds_angstrom": {"As102": 1.524}}, {"atom": "As101", "bonds_angstrom": {"Ga94": 2.425, "Ga93": 2.459}, "bond_angles_degrees": [97.6]}]}, "near_atoms_in_HSE06_angstrom": {"start": {"H246": [-1.88, 0.27, 0.64], "N243": [-1.37, -0.56, 0.95], "As102": [1.94, 0.09, -0.16], "Al213": [0.59, 1.78, 0.97], "H245": [-0.51, -0.62, 0.41], "Ga94": [0.51, -1.17, -1.69], "H244": [-1.95, -1.34, 0.64], "As101": [-0.48, -3.15, -0.32], "O126": [0.06, 0.96, 2.56], "As85": [-1.08, 0.29, -2.99], "Al234": [-1.0, -0.37, 2.92], "As103": [-1.14, 3.16, -0.13], "O237": [0.11, -1.85, 2.9], "Ga95": [-2.65, 1.67, -1.64], "Ga91": [3.13, 1.64, -1.61], "O112": [-2.85, -0.12, 2.87], "Al144": [-0.87, -3.33, 2.71], "As98": [-4.28, 0.56, -0.22], "As88": [1.74, 3.16, -3.01], "Ga93": [-2.41, -3.87, -1.77], "Ga80": [0.3, 1.76, -4.44], "O188": [-2.81, -3.06, 2.38], "As104": [1.36, -4.78, -0.56], "O164": [-3.08, 2.86, 2.81], "Al134": [-3.78, -1.61, 2.96], "Al128": [-3.66, 1.32, 3.52], "O186": [0.26, -4.65, 2.51], "Al140": [1.86, -4.9, 1.8], "Ga90": [-5.26, -1.12, -1.7], "As97": [5.05, -2.93, -0.3], "O183": [-5.48, -1.43, 2.61], "Al242": [-3.9, -4.46, 1.84], "As100": [-4.45, -4.68, -0.51]}, "top, those over 0.1 Å from the start": {"H246": [0.0, 0.0, 0.0], "N243": [-1.48, -0.74, 0.18], "As102": [1.75, 0.04, -0.13], "Al213": [0.43, 1.79, 1.02], "H245": [-1.96, -0.41, -0.66], "Ga94": [0.45, -1.27, -1.83], "H244": [-2.16, -0.57, 0.92], "As101": [-0.84, -2.59, -0.15], "Al234": [-0.94, -0.37, 3.21], "Ga91": [2.99, 1.7, -1.61], "O112": [-2.71, -0.21, 2.81], "Ga93": [-2.51, -3.7, -1.69]}, "end, those over 0.1 Å from the start": {"H246": [0.72, 1.23, -1.38], "N243": [-3.53, -1.19, 0.68], "As102": [1.63, 0.39, -0.49], "Al213": [0.45, 1.85, 1.06], "H245": [-2.53, -1.22, 0.44], "Ga94": [0.24, -1.33, -1.69], "H244": [-3.91, -1.97, 0.16], "As101": [-0.83, -2.88, -0.16], "Al234": [-0.92, -0.34, 3.24], "Ga95": [-2.67, 1.57, -1.53], "Ga91": [3.25, 1.82, -1.75], "O112": [-2.64, -0.05, 2.84], "As98": [-4.38, 0.4, -0.13], "Ga93": [-2.51, -3.78, -1.72], "O188": [-2.81, -3.16, 2.46], "Al134": [-3.72, -1.52, 2.64], "Ga90": [-5.42, -1.11, -1.77]}}, "other_routes_in_r²SCAN": ["Its top lies 0.17 eV over the given one's, and in it As101–As104 also breaks."], "in_a_second_code_eV": {"about": "r²SCAN single points on the same structures, over the start and uncorrected.", "VASP 6.6.1": {"top": 2.58, "end": 0.73}, "our DFT code": {"top": 2.57, "end": 0.74}}, "run_times": ["r²SCAN relaxation in our DFT code (242 atoms): 146 s on 16 vCPUs (AMD EPYC).", "r²SCAN single point with a search for lower states in our DFT code, 5 runs (241 to 245 atoms): 100 to 463 s each on 32 vCPUs (AMD EPYC, Intel Xeon).", "searches for saddles and their ends with a learned potential, and not DFT (245 atoms): 73 s on one shared H100.", "r²SCAN single point in our DFT code, 4 runs (245 atoms): 186 to 252 s each on 16 vCPUs (AMD EPYC, AMD EPYC 9755, Intel Xeon 6975P-C).", "r²SCAN relaxation of a reaction's end in our DFT code, 9 runs (241 to 245 atoms): 330 to 1,286 s each on 16 vCPUs (AMD EPYC, Intel Xeon).", "search of the reaction's routes with the learned potential PET-MAD (245 atoms): 988 s on 16 vCPUs (Intel Xeon).", "r²SCAN elastic band in our DFT code, 2 runs (245 atoms): 2,649 to 4,561 s each on 32 vCPUs (AMD EPYC, Intel Xeon).", "HSE06 relaxation in our DFT code (242 atoms): 32 s on one H200.", "HSE06 single point with a search for lower states in our DFT code (242 atoms): 48 s on one H200.", "HSE06 relaxation of a reaction's end in our DFT code, 2 runs (245 atoms): 1,083 to 1,679 s each on 32 vCPUs (Intel Xeon).", "HSE06 elastic band in our DFT code (245 atoms): 484 s on one H100.", "HSE06 single point with a search for lower states in our DFT code, 3 runs (245 atoms): 991 to 3,099 s each on 32 vCPUs (AMD EPYC, Intel Xeon).", "HSE06 relaxation of a reaction's end in our DFT code (241 atoms): 31 s on one H200.", "HSE06 single point with a search for lower states in our DFT code (241 atoms): 61 s on one H100.", "HISS single point with a search for lower states in our DFT code, 3 runs (245 atoms): 1,053 to 1,800 s each on 32 vCPUs (AMD EPYC, Intel Xeon).", "HISS single point with a search for lower states in our DFT code (242 atoms): 74 s on one H200.", "HISS single point with a search for lower states in our DFT code (241 atoms): 64 s on one H100.", "RPBE single point with a search for lower states in our DFT code, 5 runs (241 to 245 atoms): 111 to 279 s each on 32 vCPUs (AMD EPYC, Intel Xeon).", "r²SCAN+rVV10 single point with a search for lower states in our DFT code, 5 runs (241 to 245 atoms): 139 to 304 s each on 32 vCPUs (AMD EPYC, Intel Xeon).", "LC-ωPBE single point with a search for lower states in our DFT code, 3 runs (245 atoms): 2,497 to 3,939 s each on 32 vCPUs (AMD EPYC, Intel Xeon).", "LC-ωPBE single point with a search for lower states in our DFT code, 2 runs (241 to 242 atoms): 105 to 109 s each on one H200.", "r²SCAN displacements of hydrogen in our DFT code, 3 runs (245 atoms): 561 to 1,188 s each on 16 vCPUs (AMD EPYC, Intel Xeon)."]}